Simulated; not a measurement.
{"formula": "Ti8Ta", "space_group": "I4/mmm", "property": "electric field gradients and quadrupole couplings", "method": {"name": "r²SCAN", "program": "dft", "known_error": "In our tests on 74 crystals, 83 quadrupole couplings of various elements lay typically 10% from the measured ones, and within 25% four times in five, though small ones can be far off."}, "notes": ["The gradients are for atoms at rest. Vzz is the tensor's principal value of largest size. A coupling is the size of eQVzz/h, for the isotope's tabulated quadrupole moment Q (Stone, IAEA, INDC(NDS)-0833, 2021). A site's number counts its element's sites in the structure's order.", "Spin–orbit coupling is left out, which can move the gradients at and beside Ta. In our tests it moved some heavy elements' by next to nothing, and Bi's in Bi₂Se₃ by over half."], "caution": "Some of these results are doubtful; see the notes after them.", "values": {"sites": {"Ti1": {"Vzz_1e21_V_per_m2": 0.19, "asymmetry": 0.64, "Vzz_axis": "at right angles to c", "isotope": "49Ti", "quadrupole_coupling_size_MHz": 1.14, "highest_NQR_line_MHz": 0.234}, "Ti2": {"Vzz_1e21_V_per_m2": -0.34, "asymmetry": 0.18, "Vzz_axis": "at right angles to c (along its bonds to Ta and Ti)", "isotope": "49Ti", "quadrupole_coupling_size_MHz": 2.02, "highest_NQR_line_MHz": 0.432}, "Ta": {"Vzz_1e21_V_per_m2": 1.53, "asymmetry": 0.0, "isotope": "181Ta", "quadrupole_coupling_size_MHz": 117, "highest_NQR_line_MHz": 25.1}}}, "structure": {"cell": {"a": 8.748, "c": 4.103}, "sites": [["Ti", "8h", 0.3327, 0.3327, 0], ["Ti", "8i", 0.3343, 0, 0], ["Ta", "2a", 0, 0, 0]], "relaxed_in": "r²SCAN", "starting_structure": "a calculated one from the Alexandria database"}, "ground_state": {"method": "r²SCAN", "program": "dft", "energy_above_hull_meV_per_atom": 101, "magnetic_order": "none"}, "notes_on_the_results": {"notes": ["At Ta, a coarser mesh of k-points may change the gradient by up to a quarter, or by 0.04 × 10²¹ V/m² where it is small."]}, "run_times": {"this_property": ["r²SCAN single point with electric field gradients (9 atoms, 2,560 k-points): 12 s on 16 vCPUs (AMD EPYC).", "r²SCAN single point with electric field gradients (9 atoms, 1,296 k-points): 31 s on 4 vCPUs (Intel Xeon).", "Together these used 5.3 vCPU-minutes."]}}